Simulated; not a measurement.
{"subject": "a clean grain boundary", "material": "W (bcc)", "boundary": "Σ9 (111)/(-1-15)[1-10] asymmetric tilt boundary", "method": "Plane-wave PAW DFT in our DFT code, at 0 K, without vibrations or spin–orbit coupling. The cell is a periodic bicrystal of 84 atoms, with two equivalent boundaries about 13 Å apart. r²SCAN relaxed its atoms (to 0.01 eV/Å, from a shaken start in place of the program's test for saddles) and its third vector, with the other two held at r²SCAN's bulk lattice. The boundary's energy is the bicrystal's excess over the perfect crystal, on the same k-points in the plane. The work of separation is the energy to part one boundary into two faces in the same repeat, so it has no plastic work and no larger reconstruction. The faces are as the cut leaves them, and may keep part of the boundary. r²SCAN relaxed the faces on a coarser mesh, and their energy is on the bicrystal's. The values in PBEsol and RPBE are single points on r²SCAN's structures, scaled evenly to each method's own bulk volume. The bicrystal's mesh has 64 k-points, a Gaussian smearing of 0.15 eV is extrapolated to none, and the smooth cutoff's middle is 450 eV in r²SCAN, 450 eV in PBEsol and 450 eV in RPBE. The search for lower electronic states was on for these energies.", "search": "Potentials only proposed the structures. 2,971 trials, many with annealing, varied the grains' slide and the boundary's number of atoms, in repeats of up to 2 coincidence cells. Most ran on the learned potential NEP89, and the learned potential PET-MAD ranked the best. The first two searches, which were independent, ended on the same energy. r²SCAN relaxed 4 candidates, and this is the lowest that ended soundly, or the simplest within 0.003 J/m² plus 0.7% of it. The cut is the weakest that the potential found among 67 flat and wavy ones, with the two weakest compared in r²SCAN.", "lab_check": "This sort missed its lab check, of clean boundaries in metals. The median of three of our higher-energy boundaries stood for a polycrystal. The energies were measured hot, and ours are at 0 K. Works of separation are unchecked.", "our_tests": "These are of samples from all our crystals. Of 62 boundaries searched again, about three times as long and from other seeds, 4 fell by 3 to 5% in energy and no other by over 1%. In 30, grains 1.7 times as thick changed the energy by 1.3% on average (at most 6.5%), and the excess volume by 0.03 Å (10% of its mean). Relaxing 13 again, with no symmetry and the program's own tolerances and test for saddles, left 12 within 0.5%, while one grain of the other transformed. On six, VASP's r²SCAN was within 3% of our DFT code's in the work of separation, and in the energy within 4%, or 0.003 J/m² for a twin of 0.02.", "geometry": {"disorientation_deg": 38.9, "lower_grain's_directions": {"x": "[1-10]", "y": "[11-2]"}, "r²SCAN_lattice_constants_A": [3.169, 3.169, 3.169], "in_series": ["the misorientation of the (114) twin, on other planes through [1-10], at 35.3° (the plane's inclination to (114))"]}, "boundary_energy_J_m2": {"r²SCAN": 2.903, "PBEsol": 2.806, "RPBE": 2.585}, "work_of_separation_J_m2": {"r²SCAN": 5.07, "PBEsol": 5.25, "RPBE": 4.39}, "agreement": "The methods agree on the sign of the boundary's energy, and span 11% of r²SCAN's value. The methods agree on the sign of the work of separation, and span 17% of r²SCAN's value.", "r²SCAN_plain_faces": {"about": "r²SCAN relaxed the perfect crystal's slab, 14 Å thick or more and in its smallest repeat, at the flat cut on this plane that the potential found weakest. Where the grains' planes differ, it's the mean of their two slabs. The work to those faces is the work of that cleaving less the boundary's energy.", "work_of_cleaving_the_perfect_crystal_J_m2": 7.95, "work_of_separation_to_those_faces_J_m2": 5.05}, "r²SCAN_form": {"about": "A bond joins atoms within 3.83 Å. An atom is disturbed if its nearest shells, of twelve or more atoms, lie, as a root mean square, over a tenth of the shortest bond from their places in either grain. A hole's radius is the distance from its middle to the nearest nucleus. Counts are for one boundary.", "excess_volume_A3_per_A2": 0.33, "repeat_in_coincidence_cells": 1, "repeat's_area_A2": 52.2, "the_boundary's_plane_is": "no mirror or glide plane", "disturbed_atoms_per_nm2": 32.6, "net_bonds_missing_per_nm2": 9.6, "bonds_cut_in_separation_per_nm2": 57.5, "shortest_distances_A": {"bicrystal": {"W–W": 2.5}, "bulk": {"W–W": 2.74}}, "roomiest_hole's_radius_A": {"bicrystal": 2.24, "bulk": 1.77}}, "r²SCAN_sites": {"about": "The 12 most disturbed of the boundary's unlike sites, and then the bulk's.", "columns": ["element", "height_over_the_boundary_A", "in_each_repeat", "bonds", "shortest_bond_A", "mean_bond_A", "voronoi_volume_A3", "bader_charge_e"], "rows": [["W", -0.85, 1, 11, 2.62, 2.81, 16.0, -0.26], ["W", -0.68, 1, 12, 2.55, 2.91, 16.6, -0.2], ["W", 0.51, 1, 12, 2.5, 2.87, 15.5, -0.18], ["W", 0.57, 1, 13, 2.59, 3.01, 17.1, -0.11], ["W", -0.87, 1, 13, 2.66, 2.97, 17.4, 0.07], ["W", -1.65, 1, 13, 2.66, 2.96, 16.7, -0.09], ["W", 0.65, 1, 16, 2.72, 3.12, 18.4, 0.18], ["W", 1.03, 1, 16, 2.65, 3.15, 18.9, 0.21], ["W", 1.47, 1, 13, 2.55, 3.01, 17.6, 0.04], ["W", -1.42, 1, 15, 2.71, 3.15, 18.9, 0.04], ["W", -1.89, 1, 13, 2.5, 2.92, 15.1, -0.2], ["W", 1.85, 1, 13, 2.65, 2.9, 15.9, -0.05], ["W", "bulk", null, 14, 2.74, 2.93, 15.9, 0.0]]}, "r²SCAN_other_forms": [{"repeat_in_coincidence_cells": 1, "boundary_energy_J_m2": 2.921, "excess_volume_A3_per_A2": 0.34}, {"repeat_in_coincidence_cells": 1, "boundary_energy_J_m2": 2.924, "excess_volume_A3_per_A2": 0.33}], "r²SCAN_structure": {"about": "The relaxed bicrystal, in Cartesian Å. One boundary lies at z = 13.13, and the other at about 1.", "cell": [[4.482, 0.0, 0.0], [2.241, 11.644, 0.0], [0.0, -5.646, 26.267]], "atoms": ["W 4.48 1.05 0.06", "W 4.48 8.12 0.14", "W 2.24 3.26 0.20", "W 2.24 0.27 1.39", "W 2.24 7.79 1.56", "W 4.48 3.91 1.58", "W 2.24 10.44 2.12", "W 4.48 6.46 2.36", "W 2.24 2.58 2.60", "W 4.48 9.12 3.14", "W 2.24 5.18 3.23", "W 4.48 1.29 3.30", "W 2.24 -0.03 4.16", "W 2.24 7.77 4.17", "W 4.48 3.88 4.26", "W 2.24 10.35 5.03", "W 4.48 6.47 5.07", "W 2.24 2.59 5.19", "W 4.48 9.07 5.95", "W 2.24 5.18 6.02", "W 4.48 1.28 6.04", "W 2.24 7.76 6.88", "W 2.24 0.00 6.92", "W 4.48 3.88 6.97", "W 4.48 -1.28 7.81", "W 4.48 6.46 7.83", "W 2.24 2.58 7.90", "W 4.48 9.05 8.65", "W 2.24 5.17 8.77", "W 4.48 1.29 8.81", "W 2.24 7.76 9.59", "W 4.48 3.87 9.67", "W 2.24 0.03 9.68", "W 4.48 -1.29 10.55", "W 4.48 6.46 10.62", "W 2.24 2.52 10.70", "W 4.48 9.06 11.24", "W 2.24 5.18 11.48", "W 4.48 1.21 11.72", "W 2.24 7.73 12.26", "W 4.48 3.85 12.28", "W 2.24 -0.27 12.45", "W 4.48 8.38 13.64", "W 2.24 3.52 13.70", "W 4.48 -1.05 13.79", "W 4.48 5.78 14.17", "W 2.24 1.09 14.60", "W 2.24 7.96 14.98", "W 4.48 3.21 15.16", "W 2.24 -1.46 15.51", "W 2.24 5.35 15.74", "W 4.48 0.63 16.07", "W 4.48 7.50 16.43", "W 2.24 2.76 16.72", "W 4.48 -1.95 17.02", "W 4.48 4.93 17.30", "W 2.24 0.20 17.62", "W 2.24 7.08 17.94", "W 4.48 2.35 18.22", "W 2.24 -2.39 18.54", "W 2.24 4.50 18.82", "W 4.48 -0.23 19.13", "W 4.48 6.65 19.45", "W 2.24 1.92 19.76", "W 4.48 -2.82 20.05", "W 4.48 4.08 20.35", "W 2.24 -0.66 20.66", "W 2.24 6.22 20.98", "W 4.48 1.49 21.29", "W 2.24 -3.25 21.57", "W 2.24 3.65 21.89", "W 4.48 -1.08 22.17", "W 4.48 5.80 22.49", "W 2.24 1.07 22.81", "W 4.48 -3.69 23.09", "W 4.48 3.23 23.39", "W 2.24 -1.50 23.68", "W 2.24 5.37 24.04", "W 4.48 0.65 24.37", "W 2.24 -4.18 24.60", "W 2.24 2.79 24.95", "W 4.48 -1.96 25.13", "W 4.48 4.91 25.51", "W 2.24 0.22 25.94"]}, "run_times": ["search for the boundary's low forms, on the learned potential NEP89 (in LAMMPS) and the learned potential PET-MAD, 2 runs: 598 to 603 s each on 16 vCPUs (Intel Xeon).", "r²SCAN relaxation of the bulk, in our DFT code (1 atoms): 18 s on 16 vCPUs (AMD EPYC).", "r²SCAN relaxation of one form of the boundary, with single points of it and of the perfect crystal, in our DFT code, 3 runs (84 to 88 atoms): 449 to 524 s each on 16 vCPUs (AMD EPYC, Intel Xeon).", "r²SCAN relaxation of one form of the boundary, with single points of it and of the perfect crystal, in our DFT code (176 atoms): 424 s on 32 vCPUs (AMD EPYC).", "r²SCAN single points of the bicrystal and the perfect crystal, in our DFT code, 3 runs (84 to 88 atoms): 1,506 to 6,009 s each on 16 vCPUs (AMD EPYC, Intel Xeon).", "search for the weakest cut, on the learned potential PET-MAD (84 atoms): 53 s on 16 vCPUs (AMD EPYC).", "r²SCAN relaxation and single point of the cleaved cell, in our DFT code, 3 runs (46 to 84 atoms): 618 to 1,774 s each on 16 vCPUs (AMD EPYC, Intel Xeon).", "PBEsol relaxation of the bulk, in our DFT code (1 atoms): 13 s on 16 vCPUs (AMD EPYC).", "PBEsol single points of the bicrystal and the perfect crystal, in our DFT code (84 atoms): 2,053 s on 16 vCPUs (Intel Xeon).", "PBEsol single point of the cleaved cell, in our DFT code (84 atoms): 2,192 s on 16 vCPUs (Intel Xeon).", "RPBE relaxation of the bulk, in our DFT code (1 atoms): 14 s on 16 vCPUs (AMD EPYC).", "RPBE single points of the bicrystal and the perfect crystal, in our DFT code (84 atoms): 1,510 s on 16 vCPUs (Intel Xeon).", "RPBE single point of the cleaved cell, in our DFT code (84 atoms): 2,084 s on 16 vCPUs (Intel Xeon).", "search for the perfect crystal's weakest flat cut, on the learned potential PET-MAD (16 atoms): 20 s on 8 vCPUs (Intel Xeon).", "r²SCAN relaxation and single point of the cleaved cell, in our DFT code (16 atoms): 402 s on 8 vCPUs (Intel Xeon)."]}